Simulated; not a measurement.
{"formula": "HfRu", "space_group": "Pm-3m", "property": "relaxed structure and ground state", "method": {"name": "PBEsol", "program": "dft", "in_general": "The crystal is relaxed with density functional theory in a plane-wave PAW code, using PBEsol, a GGA functional, with spin. DFT starts from a learned potential's guess (PET-MAD or PET-OMat) where that lies near the starting structure, and from the starting structure too where the guess goes far. A few collinear magnetic orders are tried wherever a moment survives, and the relaxation keeps the starting symmetry unless such an order lowers it. All this is at 0 K, for perfectly ordered crystals, without zero-point energy, spin–orbit coupling, a Hubbard U or long-range dispersion forces."}, "structure": {"cell": {"a": 3.209}, "sites": [["Hf", "1a", 0, 0, 0], ["Ru", "1b", 0.5, 0.5, 0.5]], "relaxed_in": "PBEsol", "starting_structure": "a measured one from the Crystallography Open Database", "before_relaxation": {"space_group": "Pm-3m", "cell": {"a": 3.233}, "sites": [["Hf", "1a", 0, 0, 0], ["Ru", "1b", 0.5, 0.5, 0.5]]}}, "values": {"volume_Å3_per_atom": 16.52, "density_g_per_cm3": 14.05, "formation_energy_eV_per_atom": -0.759, "band_gap_eV": 0.0, "magnetic_order": "none"}, "measured": ["Measured at an unlisted temperature: a = 3.233 Å (Moscow university chemistry bulletin 27, 96, 1972; COD 1538250). The relaxed volume is 2.2% smaller."], "notes_on_the_results": {"notes": ["Relaxed HfRu: space group Pm-3m, 2 atoms in the primitive cell, 16.52 Å³ per atom, 14.05 g/cm³", "Neighbours: Hf has 8 Ru at 2.78 Å and 6 Hf at 3.21 Å. Ru has 8 Hf at 2.78 Å and 6 Ru at 3.21 Å.", "Formation energy: −0.759 eV per atom, from hcp Hf (space group P6_3/mmc) and hcp Ru (space group P6_3/mmc).", "Magnetism: no moments. No lower state came from starting with parallel spins.", "Band gap (PBEsol): none, so it is a metal. Its electrons could fill whole bands, but these overlap the next by at least 1.66 eV. The density of states at the Fermi level, averaged over about 0.1 eV, is 0.20 per eV per atom."]}, "run_times": {"this_calculation": ["PBEsol single point, 4 runs (2 atoms): from 3 s to 5 s (both of those: 1,458 k-points, spin-polarised, light settings) on 4 vCPUs, summing to 16 s.", "PBEsol relaxation, 2 runs (2 atoms): 7 s (2,916 k-points, 5 steps) and 8 s (6,912 k-points, 4 steps) on 4 vCPUs (Intel Xeon).", "PBEsol single point with band energies (2 atoms, 1,372 k-points, bands at 231 k-points): 4 s on 4 vCPUs (AMD EPYC).", "Together these used 2.3 vCPU-minutes."]}}